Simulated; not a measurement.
{"formula": "SrPt2Au10", "space_group": "Fmmm", "property": "Bader charges", "method": {"name": "r²SCAN, with Bader's analysis of the density", "program": "our DFT code", "known_error": "In our tests on over 100 crystals, our DFT code's and VASP's mean charges of an element differed by 0.01 e in the median, and by about 0.3 e at most, in perchlorates, where our DFT code's match a calculation with all the electrons."}, "notes": ["A Bader charge is not an oxidation state: in a salt it's usually smaller, and in an alloy it also counts how the atoms share the space.", "Our own script averages the atoms' charges, and gives any maximum of the density on a bond between two like atoms of a non-metal or metalloid to those atoms.", "Electrons between the atoms, as in an electride, count as an atom's unless the density has a maximum there.", "The values leave out spin–orbit coupling."], "values": {"mean_charges_e": {"Sr": 1.52, "Pt": -0.2, "Au": -0.11}, "mean_basin_volumes_Å3": {"Sr": 17.7, "Pt": 17.8, "Au": 19.4}}, "structure": {"cell": {"a": 5.704, "b": 13.058, "c": 13.253}, "sites": [["Sr", "4a", 0, 0, 0], ["Pt", "8d", 0.25, 0, 0.25], ["Au", "8e", 0.25, 0.25, 0], ["Au", "16m", 0, 0.1089, 0.3896], ["Au", "16m", 0, 0.1697, 0.174]], "relaxed_in": "r²SCAN", "starting_structure": "a calculated one from the Alexandria database"}, "ground_state": {"method": "r²SCAN", "program": "our DFT code", "energy_above_hull_meV_per_atom": 22, "magnetic_order": "none"}, "run_times": {"this_property": ["Our DFT code, r²SCAN single point with Bader charges (13 atoms, 360 k-points): 17 s on 16 vCPUs (AMD EPYC)."]}}